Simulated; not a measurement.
{"formula": "La3Se4", "space_group": "I-43d", "property": "relaxed structure and ground state", "method": {"name": "r²SCAN+D3", "program": "dft", "in_general": "The crystal is relaxed with density functional theory in a plane-wave PAW code, using r²SCAN+D3, with spin. That is r²SCAN, a meta-GGA functional, with the D3(BJ) correction for dispersion forces. DFT starts from a learned potential's guess (PET-MAD or PET-OMat) where that lies near the starting structure, and from the starting structure too where the guess goes far. A few collinear magnetic orders are tried wherever a moment survives, and the relaxation keeps the starting symmetry unless such an order lowers it. All this is at 0 K, for perfectly ordered crystals, without zero-point energy, spin–orbit coupling or a Hubbard U. D3 adds an attraction between pairs of atoms, whose strength goes by their elements and their numbers of neighbours. It is used with Becke–Johnson damping and without its three-body term. D4 has one, but its pair terms differ too, since they depend on charges and have other fitted numbers. In the binding between layers, chains or molecules, that difference outweighed the triples in about half of 38 crystals that we compared. For some elements the pairs' strength can change abruptly with the number of neighbours, which put steps of up to 75 meV per atom in the energies of their measured crystals as we scaled the cells. Such steps turned up with Cr, Mn, Fe, Co, Ni, Ge, Mo, Tc, Ru, Pd, In, Sn, W, Re, Tl and Pb, though seldom with some of them."}, "structure": {"cell": {"a": 9.048}, "sites": [["La", "12a", 0.375, 0, 0.25], ["Se", "16c", 0.0752, 0.0752, 0.0752]], "relaxed_in": "r²SCAN+D3", "starting_structure": "a measured one from the Crystallography Open Database", "before_relaxation": {"space_group": "I-43d", "cell": {"a": 9.06}, "sites": [["La", "12a", 0.375, 0, 0.25], ["Se", "16c", 0.075, 0.075, 0.075]]}}, "values": {"volume_Å3_per_atom": 26.45, "density_g_per_cm3": 6.57, "formation_energy_eV_per_atom": -2.338, "band_gap_eV": 0.0, "magnetic_order": "none"}, "measured": ["Measured at an unlisted temperature: a = 9.060 Å (Solid Compound of Transition Elements, Int. Conference Stuttgart 1979, page 114, 1973; COD 1537932). The relaxed volume is 0.4% smaller. In the measured cell, the relaxed fractional coordinates put every atom within 0.01 Å of its measured place."], "notes_on_the_results": {"notes": ["Relaxed La₃Se₄: space group I-43d, 14 atoms in the primitive cell, 26.45 Å³ per atom, 6.57 g/cm³", "Neighbours: La has 8 Se (4 at 3.05 and 4 at 3.21 Å). Se has 6 La (3 at 3.05 and 3 at 3.21 Å).", "Formation energy: −2.338 eV per atom, from double hcp La (space group P6_3/mmc) and trigonal Se (space group P3_121).", "Magnetism: no moments. No lower state came from starting with parallel or opposed spins.", "Band gap (r²SCAN+D3): none, so it is a metal. The density of states at the Fermi level, averaged over about 0.1 eV, is 0.94 per eV per atom."]}, "run_times": {"this_calculation": ["r²SCAN+D3 single point, 9 runs (14 atoms): from 12 s (5×5×5 k-mesh, light settings) to 63 s (5×5×5 k-mesh, spin-polarised, light settings) on 4 vCPUs, summing to 4.1 min.", "r²SCAN+D3 single point, 3 runs (spin-polarised, light settings): from 13 s (14 atoms, 5×5×5 k-mesh) to 44 s (28 atoms, 64 k-points) on 16 vCPUs, summing to 91 s.", "r²SCAN+D3 relaxation (14 atoms, 5×5×5 k-mesh, 5 steps): 8 s on 16 vCPUs (AMD EPYC).", "r²SCAN+D3 single point with band energies (14 atoms, 5×5×5 k-mesh, bands at 47 k-points): 11 s on 16 vCPUs (AMD EPYC).", "s-dftd3, D3 dispersion energies at several volumes (14 atoms): 1 s on 4 vCPUs (AMD EPYC).", "Together these used 46 vCPU-minutes."]}}